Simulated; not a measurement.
{"formula": "Cu2MgSiTe4", "space_group": "I-42m", "property": "point defect", "of": {"defect": "P on Si's site"}, "method": {"name": "HSE06 supercell at one k-point, with the atoms held where r²SCAN+rVV10 left them after a search in PBEsol, and corrected for its size", "program": "VASP 6.6.1, with our DFT code for the band gap and the permittivities, and pydefect 0.10.1 for the correction", "known_error": "Twenty donors' levels were 0.13 eV from measured ones on average, but the eight deeper than 0.1 eV were 0.3 off and the worst 1.2."}, "notes": ["Charges from +1 to −1 were calculated, in a supercell of 48 atoms whose images lie 11.3 Å apart. There, at one mean-value k-point, away from Γ, VASP relaxed ten defect structures with PBEsol, and then, with r²SCAN+rVV10, the best at each charge that the defect held. A relaxation stops, often at its first step in the second functional, once it is predicted to gain under 4 meV more in the first or 8 meV in the second, and that gain is counted. One that runs out of steps may have up to 50 meV left. The size correction (after Kumagai and Oba) uses a static permittivity of 10.5 to 11.1 by axis.", "Only the nearest neighbours are listed, so longer bonds may be left out.", "The remaining notes are on the crystal's structure and ground state.", "r²SCAN+rVV10 puts Cu's and Ag's filled d levels too high, so such a compound's gap is typically 0.6 to 1.1 eV too narrow, and can close.", "With spin–orbit coupling a gap in r²SCAN+rVV10 is usually too narrow, so it needn't be nearer the real one than the gap without."], "structure": {"cell": {"a": 6.11, "c": 11.741}, "sites": [["Cu", "4d", 0, 0.5, 0.25], ["Mg", "2a", 0, 0, 0], ["Si", "2b", 0, 0, 0.5], ["Te", "8i", 0.232, 0.232, 0.3667]], "relaxed_in": "r²SCAN+rVV10", "starting_structure": "a calculated one, made by putting other elements into a structure from the Materials Project or the Crystallography Open Database and relaxing it with the learned potential PET-OMat"}, "values": {"host_band_gap_eV": 1.56, "stable_charges": [1, 0, -1], "transition_levels": [{"charges": "+1/0", "above_valence_band_eV": 0.67, "below_conduction_band_eV": 0.9}, {"charges": "0/-1", "above_valence_band_eV": 1.12, "below_conduction_band_eV": 0.44}]}, "ground_state": {"method": "r²SCAN+rVV10", "program": "our DFT code", "energy_above_hull_meV_per_atom": 25, "magnetic_order": "none"}, "notes_on_the_results": {"notes": ["VASP then ran HSE06 on three of the defect's structures and on the perfect cell, with the atoms held. Those are the states that were stable in r²SCAN or might become so, and the hybrid hasn't tested any other charge. The valence-band top is the perfect cell's highest level, moved by r²SCAN's step from its k-point to the true top, and the gap of 1.6 eV is HSE06's by our DFT code. These values leave out spin–orbit coupling, which narrows the ground state's gap by 0.15 eV.", "As the Fermi level rises through the gap, the defect's charge goes from +1 to 0, then −1. (+1/0) lies 0.67 eV above the valence-band top and 0.90 eV below the conduction-band bottom. (0/−1) lies 1.12 eV above the valence-band top and 0.44 eV below the conduction-band bottom.", "Counting from the valence-band top, the study from r²SCAN+rVV10's energies, in the same gap, has (+1/0) at 0.66 eV; (0/−1) at 1.11 eV.", "At a charge of +1, it has 4 Te at 2.55 Å, where Si had 4 Te at 2.54 Å. At a charge of 0, with one unpaired electron and 72% of the atoms' spin on four Te and one P, it has 4 Te at 2.61 Å, where Si had 4 Te at 2.54 Å. At a charge of −1, it has 4 Te at 2.69 Å, where Si had 4 Te at 2.54 Å."]}, "run_times": {"this_property": ["Our DFT code, r²SCAN single point, 2 runs (8 atoms): 13 s (75 k-points) and 15 s (200 k-points) on 4 vCPUs (Intel Xeon).", "Our DFT code, r²SCAN single point with band energies, 3 runs (8 atoms): from 6 s (75 k-points, bands at 14 k-points) to 10 s (75 k-points, bands at 49 k-points) on 4 vCPUs, summing to 24 s.", "Our DFT code, HSE06 single point with band energies (8 atoms, 75 k-points, bands at 4 k-points): 74 s on 16 vCPUs (AMD EPYC).", "Our DFT code, r²SCAN DFPT Γ-point phonons, permittivity and Born charges with their ground state (8 atoms, 5×5×5 k-mesh, further k-points of its own for the field's response): 60 s on 16 vCPUs (AMD EPYC).", "pydefect, finite-size charge corrections, 12 runs: 1 to 2 s each on 4 vCPUs (AMD EPYC), summing to 20 s.", "Its runs, timed or not, include those on the perfect crystal, and the semilocal search for the defect's structures."]}}